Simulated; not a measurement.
{"formula": "Ta2Ru6B", "space_group": "Fm-3m", "property": "Mössbauer parameters", "of": {"nucleus": "99Ru"}, "method": {"name": "r²SCAN", "program": "dft", "known_error": "In our tests its isomer shifts missed 11 measured ones by 0.06 mm/s on average, of a range of 1.9."}, "notes": ["The parameters are for atoms at rest. Velocities are for the γ ray of 89.4 keV. The coupling is eQVzz, for the excited level's tabulated quadrupole moment Q of +231 mb (Stone, IAEA, INDC(NDS)-0833, 2021).", "The isomer shift is against Ru metal, from the density at the nucleus by a straight line that is fitted to the measured shifts of 11 sites. Four of those are complex ions, which we calculated in salts of our own choice. We haven't compared this nucleus's calculated couplings with measured ones.", "Spin–orbit coupling is left out, which can move the gradients at and beside Ta. In our tests it moved some heavy elements' by next to nothing, and Bi's in Bi₂Se₃ by over half."], "values": {"sites": {"Ru": {"isomer_shift_mm_per_s": -0.02, "quadrupole_coupling_mm_per_s": -0.51, "Vzz_1e21_V_per_m2": -6.53, "asymmetry": 0, "Vzz_axis": "along ⟨100⟩ (towards a neighbouring B)"}}}, "structure": {"cell": {"a": 7.897}, "sites": [["Ta", "8c", 0.25, 0.25, 0.25], ["Ru", "24e", 0.2595, 0, 0], ["B", "4a", 0, 0, 0]], "relaxed_in": "r²SCAN", "starting_structure": "a calculated one from the Open Quantum Materials Database"}, "ground_state": {"method": "r²SCAN", "program": "dft", "energy_above_hull_meV_per_atom": 13, "magnetic_order": "none"}, "notes_on_the_results": {"notes": ["By Löwdin's projections, Ru's d orbitals hold 7.26 electrons, and dxy + dx²−y² − (dxz + dyz)/2 − dz² is +0.04, with z along the axis of Vzz. These counts move charge from anions to cations, so they compare only between sites with like neighbours, and to about 0.03 electron. A positive imbalance makes Vzz more positive, but uneven p orbitals, which aren't counted, often outweigh it."]}, "run_times": {"this_property": ["r²SCAN single point with electric field gradients, 2 runs (9 atoms): 12 s (12×12×12 k-mesh) and 18 s (15×15×15 k-mesh) on 4 vCPUs (AMD EPYC).", "r²SCAN single point (9 atoms, 9×9×9 k-mesh): 6 s on 4 vCPUs (AMD EPYC).", "Together these used 2.4 vCPU-minutes."]}}